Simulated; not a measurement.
{"formula": "Ba3CeScS6", "space_group": "R-3c", "property": "relaxed structure and formation energy", "method": {"name": "r²SCAN+rVV10", "program": "dft", "known_error": "On compounds with a large volume per atom in our tests, it missed measured formation enthalpies by 0.06 eV per atom and volumes by 1.7% on average. Its competing phases and elements may have used any of our builds. Put on one zero, their energies agreed within 0.13 meV per atom in nine of ten, but about one magnetic run in fifty ended in another state."}, "notes": ["A learned potential took the relaxation's first steps, and DFT finished it. No distortion of lower symmetry was looked for, except any that an order of spins or orbitals brings, so the crystal may be unstable against one.", "The hull is built from a list of measured and predicted phases of these elements, in the same method. Most of those were relaxed by a learned potential and then loosely by DFT, which in a few left the potential's cell as it was.", "In our tests the cohesive energies of 22 transition metals missed by 0.4 eV per atom on average, and a compound carries its elements' errors in proportion.", "The formation energy is relative to bcc Ba, fcc Ce, hcp Sc (ferromagnetic in r²SCAN+rVV10, unlike the real metal; the moments lower that metal by about 40 meV per Sc atom) and orthorhombic S₈.", "Our list of phases has no other structure of this formula, so none was compared.", "r²SCAN leaves the 4f electron of trivalent Ce at the Fermi level, which can make an insulator a metal. A partly filled 4f shell has several states in r²SCAN, and a calculation can end in one that is up to 0.1 eV per atom above the lowest.", "Its gap is called direct or indirect in the zone of the magnetic cell, which is twice as large as the crystal's primitive cell and folds its bands.", "Beside the open 4f shell of trivalent Ce, Eu or Yb, the gap in r²SCAN+rVV10 usually opens at the 4f levels, and was 4 to 8 times too narrow in our tests on five oxides.", "r²SCAN+rVV10 can choose the wrong magnetic order, or give one to a crystal that really has none.", "The moment on Ce is the spin alone, without the orbital moment, which opposes the spin and is usually larger."], "values": {"formation_energy_eV_per_atom": -2.462, "energy_above_hull_meV_per_atom": 0, "cohesive_energy_eV_per_atom": 5.53, "band_gap_eV": 0.68, "gap_is_direct": true, "least_direct_gap_eV": 0.68, "density_g_per_cm3": 4.41, "volume_Å3_per_atom": 27.02, "magnetic_order": "antiferromagnetic", "kind_of_order_is_decided_in_this_method": true, "net_moment_μB_per_formula_unit": 0.0, "dimensions_of_bonding": 3, "is_polar": false, "nearest_neighbours_Å": {"Sc–S": 2.6, "Ce–S": 2.85, "Ba–S": 3.17}, "neighbours": {"Ba": "8 S at 3.17 to 3.33 Å", "Ce": "6 S at 2.85 Å [distorted CeS₆ trigonal prism]", "Sc": "6 S at 2.60 Å [ScS₆ octahedron]", "S": "1 Sc at 2.60 Å, 1 Ce at 2.85 Å and 4 Ba at 3.17 to 3.33 Å"}, "shortest_distances_of_other_pairs_Å": {"Ce–Sc": 3.52, "Ba–Sc": 3.98}, "lowest_mixture_of_other_formulas": [{"formula": "Ba3Sc2S6", "space_group": "R-3c", "share_of_atoms": 0.5, "formation_energy_eV_per_atom": -2.413, "structure_is_from": "our own calculations"}, {"formula": "BaCe2S4", "space_group": "Pnma", "share_of_atoms": 0.318, "formation_energy_eV_per_atom": -2.45, "structure_is_by_analogy": true}, {"formula": "BaS", "space_group": "Fm-3m", "share_of_atoms": 0.182, "formation_energy_eV_per_atom": -2.448, "structure_is_from": "the Materials Project"}], "energy_above_that_mixture_meV_per_atom": -31}, "structure": {"cell": {"a": 12.092, "c": 14.082}, "sites": [["Ba", "18e", 0.3754, 0, 0.25], ["Ce", "6a", 0, 0, 0.25], ["Sc", "6b", 0, 0, 0], ["S", "36f", 0.0242, 0.1821, 0.3885]], "relaxed_in": "r²SCAN+rVV10", "before_relaxation": {"source": "a guess, made by putting other elements into another crystal's structure, and relaxing or resizing it with learned potentials", "space_group": "R-3c", "cell": {"a": 12.213, "c": 14.097}, "sites": [["Ba", "18e", 0.3766, 0, 0.25], ["Ce", "6a", 0, 0, 0.25], ["Sc", "6b", 0, 0, 0], ["S", "36f", 0.0244, 0.1814, 0.3887]]}}, "notes_on_the_results": {"notes": ["Through its 8 S, Ba shares faces with 4 Ba and 2 Sc, edges with 4 Ba and 3 Ce, and corners with 4 Ba, 2 Ce and 2 Sc. Through its 6 S, Ce shares faces with 2 Sc, edges with 9 Ba, and corners with 6 Ba. Through its 6 S, Sc shares faces with 6 Ba and 2 Ce, and corners with 6 Ba.", "The relaxed crystal is itself among the listed phases, one built by analogy with a form of Ba₃SmInS₆."]}, "run_times": {"relaxation_and_ground_state": ["The learned potential PET-MAD, first guess at the structure, which DFT may not use (22 atoms): 17 s on 4 vCPUs (AMD EPYC).", "r²SCAN+rVV10 single point, 9 runs (spin-polarised): from 26 s (22 atoms, 3×3×3 k-mesh) to 6.8 min (44 atoms, 45 k-points) on 16 vCPUs, summing to 16 min.", "r²SCAN+rVV10 single point (22 atoms, 20 k-points, spin-polarised, light settings): 58 s on 4 vCPUs (AMD EPYC).", "r²SCAN+rVV10 single point, 3 runs (44 atoms, spin-polarised): from 8.0 min to 24 min (both of those: 45 k-points) on 32 vCPUs (Intel Xeon), summing to 41 min.", "r²SCAN+rVV10 relaxation (22 atoms, 32 k-points, spin-polarised, 5 steps): 2.1 min on 16 vCPUs (AMD EPYC).", "r²SCAN+rVV10 relaxation (44 atoms, 16 k-points, spin-polarised, 4 steps): 17 min on 32 vCPUs (AMD EPYC).", "r²SCAN+rVV10 single point (22 atoms, 3×3×3 k-mesh, light settings): 13 s on 4 vCPUs (AMD EPYC).", "r²SCAN+rVV10 single point, 2 runs (44 atoms, spin-polarised): 42 s (16 k-points, light settings) and 95 s (40 k-points) on 16 vCPUs (AMD EPYC).", "r²SCAN+rVV10 relaxation (44 atoms, 16 k-points, spin-polarised, 4 steps): 73 s on 16 vCPUs (AMD EPYC).", "r²SCAN+rVV10 single point with band energies, 3 runs (44 atoms, 40 k-points, spin-polarised): from 1.8 min (bands at 30 k-points) to 5.8 min (bands at 61 k-points) on 16 vCPUs, summing to 11 min.", "Together these used 40 vCPU-hours."]}}